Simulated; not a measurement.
{"formula": "ZrO2", "space_group": "P4_2/nmc", "property": "point defect", "of": {"defect": "interstitial Zn"}, "method": {"name": "r²SCAN supercell at one k-point, searched from several starting structures in PBEsol, corrected for its size, and set against HSE06's band edges, with the energies of the states that are stable or nearly so from a larger supercell of 144 atoms", "program": "VASP 6.6.1, with our DFT code for the band edges and the permittivity, and pydefect 0.10.1 for the correction", "known_error": "This sort of defect wasn't checked systematically, but donors' levels deeper than 0.1 eV were 0.4 eV from measured ones on average, and anion vacancies' 0.6 eV; formation energies were 0.5 eV off for Schottky and Frenkel pairs, nearly all in halides, and a like calculation of neutral oxygen vacancies was 0.8 eV off; those tests had no larger supercell."}, "notes": ["Charges from +2 to 0 were calculated, in a supercell of 60 atoms whose images lie 9.6 Å apart. There, at one mean-value k-point, away from Γ, VASP relaxed seven defect structures with PBEsol, and then, with r²SCAN, the best at each charge that the defect held. A relaxation stops, often at its first step in the second functional, once it is predicted to gain under 4 meV more in the first or 8 meV in the second, and that gain is counted. One that runs out of steps may have up to 50 meV left. The size correction (after Kumagai and Oba) uses a static permittivity of 18 to 75 by axis.", "Only its likeliest places were calculated, so a lower one may have been missed. Only the nearest neighbours are listed, so longer bonds may be left out. HSE06 often makes so wide a gap too narrow, by a few tenths of an eV or, in the widest, by over 2 eV, so levels may lie further from one edge or both than is given, and one just inside the true gap may be missed. The edges' error also passes into the formation energies of charged states, and of those with a shallow or localised carrier.", "The remaining notes are on the crystal's structure and ground state.", "The gap in r²SCAN is typically 20 to 30% too narrow, by our tests."], "caution": "Some of these results are doubtful; see the notes after them.", "structure": {"origin_choice": 2, "cell": {"a": 3.601, "c": 5.228}, "sites": [["Zr", "2a", 0.75, 0.25, 0.75], ["O", "4d", 0.25, 0.25, 0.0532]], "relaxed_in": "r²SCAN", "starting_structure": "a calculated one from the Materials Project"}, "values": {"host_band_gap_eV": 5.71, "stable_charges": [2, 0], "further_charges_may_be_stable": true, "transition_levels": [{"charges": "+2/0", "above_valence_band_eV": 4.93, "below_conduction_band_eV": 0.78}], "formation_energy_with_fermi_level_at_valence_band_top_eV": {"+2": -3.7, "0": 6.16}, "formation_energy_with_fermi_level_in_mid_gap_eV": 2.01, "growth_for_these_energies": {"favours_the_defect": "most", "chemical_potentials_from_elements_at_0_K_eV": {"Zn": 0.0}, "in_equilibrium_with": ["elemental Zn"]}}, "ground_state": {"method": "r²SCAN", "program": "our DFT code", "energy_above_hull_meV_per_atom": 27, "magnetic_order": "none"}, "notes_on_the_results": {"notes": ["Aligned by the mean electrostatic potential, HSE06's valence-band top lies 0.73 eV below r²SCAN's, and its conduction-band bottom 0.39 eV above r²SCAN's, whose gap is 4.59 eV with the supercell's settings. Unless it is said below, a deep level stays put while those edges move, so its depth changes by that edge's shift.", "With r²SCAN, VASP also relaxed the states that are stable or nearly so in a larger supercell, of 144 atoms whose images lie 12.7 Å apart, and corrected them likewise. That changed their energies by −0.17 eV at +2, −0.09 eV at +1, −0.07 eV at +1 with the electron trapped, −0.09 eV at +1 with the electron trapped in another way and −0.01 eV at 0. The results include those changes, while the structures, the relaxation that follows a capture and any other state's energy are the first cell's. Counting from the valence-band top, the first cell alone gave (+2/0) at 4.85 eV. A still larger cell might move the formation energy by up to as much again, either way.", "The level (+2/0) takes more than one electron at once (negative U), and there the charge +1 lies 0.20 eV higher with its electron self-trapped (and its self-interaction taken out).", "At a charge of +2, it has 6 O at 2.00 to 2.31 Å. At a charge of 0, it has 4 O at 1.99 to 2.34 Å.", "The following capture's numbers are only for information, and aren't settled, since one of its two states is never stable. At a charge of +1 the defect can capture a hole from the valence-band top, which frees 5.13 eV. The atoms then move, by 2.0 amu^½ Å in mass-weighted distance, and give 0.86 eV to phonons, so the emission peaks at 4.26 eV. Of that relaxation, 0.32 eV is the correction for the cell's size, mostly for the ions' polarisation beyond it. The motion and its forces are only those within the cell. By the forces that set off that motion, the phonons' mean energy is 70 meV, and so the Huang–Rhys factor is 12. That makes the band 0.58 eV wide at half its height in the cold, and 0.62 eV at 300 K. The two states' parabolas cross 5.3 eV up, which is the classical barrier to capture without light. Any error in HSE06's gap passes into these energies. This capture is at the level (+2/+1), 5.13 eV above the valence-band top and 0.58 eV below the conduction-band bottom. That isn't among the levels above, since the state at a charge of +1 misses being stable by 0.20 eV where it comes nearest. In that state the electron traps itself. 66% of its orbital is on one Zr, with 8% on one Zn nearby. The Zr's 8 bonds to O, of 2.02 to 2.69 Å, lengthen by between 0.04 and 0.09 Å.", "No run was made at a negative charge, since the search stops where PBEsol shows no level of the defect's own for more electrons, so such a state isn't ruled out.", "With the Fermi level at the valence-band top, the formation energy is 1.43 eV at a charge of +1. By these runs that charge is never stable.", "With the Fermi level less than 1.85 eV above the valence-band top its energy is below zero, so it would form until it had pushed the Fermi level back.", "The functionals r²SCAN, HSE06 and DD-RSH-CAM agree that this defect can turn positive (a donor level), and that it is stable at a charge of +2 and 0. A level counts here however deep it is, and needn't dope the crystal. Further charges may be stable in each. The one level that can be compared is (+2/0): r²SCAN, HSE06 and DD-RSH-CAM put it 86%, 87% and 85% of the way up their gaps, and differ by 2% of the gap. These results aren't independent: each hybrid starts from r²SCAN's structures and spins and tries no other charge, and r²SCAN takes HSE06's band edges.", "Across a series of dopants between the atoms in this crystal, r²SCAN, HSE06 and DD-RSH-CAM mostly agree on the trend of the levels that all three give as values. Among 11 dopants, 33 pairs of those levels have the same charges and lie at least 5% of the gap apart in some functional, and all three put 28 of these pairs in the same order. That leaves out any level that one of them doesn't settle, on which they may agree less. On whether a dopant can turn positive, negative, both or neither anywhere in the gap, they agree for 10 of the 11 whose stable charges all three give.", "The remaining notes are on the crystal's structure and ground state.", "The crystal lies 27 meV per atom above another structure of this formula, a measured one (COD 2300296) in space group P2_1/c."]}, "run_times": {"this_property": ["Our DFT code, r²SCAN single point (6 atoms, 150 k-points): 6 s on 4 vCPUs (Intel Xeon).", "Our DFT code, HSE06 single point with band energies (6 atoms, 72 k-points, bands at 4 k-points): 11 s on 16 vCPUs (AMD EPYC).", "Our DFT code, r²SCAN single point with band energies (6 atoms, 256 k-points, bands at 4 k-points): 9 s on 4 vCPUs (Intel Xeon).", "Our DFT code, r²SCAN DFPT Γ-point phonons, permittivity and Born charges with their ground state (6 atoms, 150 k-points, further k-points of its own for the field's response): 19 s on 4 vCPUs (AMD EPYC).", "pydefect, finite-size charge corrections, 19 runs: 2 to 4 s each on 4 vCPUs, summing to 54 s.", "Its runs, timed or not, include those on the perfect crystal, and any on an element, but not those behind its hull of competing phases."]}}